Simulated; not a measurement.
{"formula": "La2PdAs", "space_group": "Cmcm", "property": "orbital make-up of the electronic states", "method": {"name": "r²SCAN+rVV10, with Löwdin's projections of the states", "program": "our DFT code", "known_error": "In our tests on 61 crystals, our DFT code and VASP agreed within 0.05 eV on a centre and 1 point on a share nine times in ten, but another choice of orbitals often changes a share by 10 to 60% of itself, and typically moves a centre by 0.1 eV, or by 0.3 for an early metal's d and 0.7 for a metal's p."}, "notes": ["Our DFT code projects the states on free atoms' orbitals, made orthogonal by Löwdin's method, and our own script averages over energy, so counts and shares are approximate.", "A shell's centre is the mean energy of the middle 80% of its filled states, over all its element's atoms, and its marks are the means around their 10% and 90% points. Its count includes its share of the bonds, so a formally empty shell has one too.", "Energies are from the Fermi level, and states are counted down to −12 eV, or −17 for La 5d, As 4s and As 4p. A shell may have gaps between its marks, so its centre is a mean and needn't be a level. Weight in a distant band can pull a mark far out, and the centre too.", "Densities of states are of both spins, and are converged to about 5%, except beside narrow peaks and in dips. Those at the Fermi level are averaged over about 0.1 eV, so beside a steep edge they take in its tail.", "The rest of the states lies in shells that aren't named, such as most elements' outer s, or in no orbital, as between the atoms. Most metals' empty p shells aren't projected on, so their neighbours' counts and shares take in part of that weight.", "The d shell of La is wide enough to take in part of the neighbours' states, so its weight in the filled states and at the Fermi level can be too high.", "The f shell of La is empty in the free atom, so its count is mixed in from other states, and its weight in the filled states and at the Fermi level depends much on the projection."], "values": {"filled_shells": {"La 5d": {"electrons_per_atom": 2.0, "centre_eV": -2.29, "lower_mark_eV": null, "upper_mark_eV": -0.2}, "La 4f": {"electrons_per_atom": 0.2, "centre_eV": -2.1, "lower_mark_eV": -4.3, "upper_mark_eV": -0.5}, "Pd 4d": {"electrons_per_atom": 9.3, "centre_eV": -3.22, "lower_mark_eV": -3.9, "upper_mark_eV": -2.2}, "As 4s": {"electrons_per_atom": 1.5, "centre_eV": -10.25, "lower_mark_eV": -10.6, "upper_mark_eV": -9.9}, "As 4p": {"electrons_per_atom": 3.7, "centre_eV": -2.33, "lower_mark_eV": -3.3, "upper_mark_eV": -1.6}}, "states_at_the_fermi_level_per_eV_per_atom": 0.67, "mean_states_per_eV_per_atom_in_ranges_from_the_fermi_level": {"−1.5 to 0 eV": 0.35, "−0.3 to 0 eV": 0.61, "0 to 0.3 eV": 0.61, "0 to 1.5 eV": 0.87}, "shares_at_the_fermi_level_percent": {"La 5d": 74, "La 4f": 5, "Pd 4d": 4, "As 4p": 2, "the rest": 15}, "states_at_the_fermi_level_per_eV_per_atom_of_its_element": {"La 5d": 0.99, "La 4f": 0.066, "Pd 4d": 0.11, "As 4s": 0.006, "As 4p": 0.064}}, "structure": {"cell": {"a": 4.178, "b": 24.14, "c": 4.387}, "sites": [["La", "4c", 0, 0.0642, 0.25], ["La", "4c", 0, 0.3134, 0.25], ["Pd", "4c", 0, 0.4615, 0.25], ["As", "4c", 0, 0.1872, 0.25]], "relaxed_in": "r²SCAN+rVV10", "starting_structure": "a calculated one from the Alexandria database"}, "ground_state": {"method": "r²SCAN+rVV10", "program": "our DFT code", "energy_above_hull_meV_per_atom": 59, "magnetic_order": "none"}, "notes_on_the_results": {"notes": ["Part of La 5d lies far down, among the s bands, which pull its lower mark down to −5.8 eV, so that isn't given as a value.", "Within 1.5 eV of the Fermi level the density of states, per eV and atom and averaged over about 0.1 eV, is highest (1.36) at +1.45 eV. Within 1.5 eV of the Fermi level it is lowest (0.067) at −0.70 eV."]}, "run_times": {"this_property": ["Our DFT code, r²SCAN+rVV10 single point with density of states (8 atoms, 648 k-points, 3,840-point k-mesh for the density of states): 50 s on 16 vCPUs (AMD EPYC)."]}}